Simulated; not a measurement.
{"formula": "BaTiO3", "space_group": "Amm2", "property": "second-order optical susceptibility", "method": {"name": "r²SCAN perturbation theory to third order, for the electrons at low frequency with the ions held", "program": "The DFT code, with our own scripts for the figures over directions", "known_error": "In our tests on 17 crystals with gaps over 1.5 eV in r²SCAN, a main entry was typically 15% from the one measured with infrared light and at worst 3 times it, in NaNO₂, and small entries were far rougher."}, "notes": ["The response has local fields but no excitons, and keeps r²SCAN's own gap, which is about 2.7 eV on its k-mesh, though a mesh can miss the band edges.", "d is half of χ⁽²⁾, in Voigt's notation with x, y and z along a, b and c. Symmetry, and Kleinman's at low frequency, gives the entries that aren't listed, and all change sign in the inverted crystal.", "A powder's d is Kurtz and Perry's root mean square over orientations, which ignores phase matching. The largest d is a size, without its sign.", "A direction in square brackets is a lattice vector's.", "The remaining notes are on the crystal's structure and ground state.", "The gap in r²SCAN is typically 20 to 30% too narrow, by our tests."], "caution": "Some of these results are doubtful; see the notes after them.", "structure": {"cell": {"a": 3.963, "b": 5.716, "c": 5.749}, "sites": [["Ba", "2a", 0, 0, 0], ["Ti", "2b", 0.5, 0, 0.4844], ["O", "2a", 0, 0, 0.5181], ["O", "4e", 0.5, 0.243, 0.2713]], "relaxed_in": "r²SCAN", "starting_structure": "a measured one from the Crystallography Open Database"}, "values": {"powder_d_pm_per_V": 13.2, "largest_d_with_pump_and_harmonic_polarised_alike_pm_per_V": 19.6, "light_polarised_for_that_d": "along [101]", "d_pm_per_V": {"d33": 17.5, "d31": 12.3, "d32": 5.05}, "refractive_indices_for_light_polarised": {"along a": 2.364, "along b": 2.315, "along c": 2.22}, "miller_ratio_pm_per_V": 0.167}, "measured": ["Measured: refractive index 2.395 (orthorhombic, at 589 nm, least principal value)."], "ground_state": {"method": "r²SCAN", "program": "dft", "energy_above_hull_meV_per_atom": 0, "magnetic_order": "none"}, "notes_on_the_results": {"notes": ["Miller's ratio is the powder's d over the cube of the mean linear susceptibility. The run bounds its own numerical error at 0.46 pm/V in an entry of d.", "A vibration at Γ is imaginary, at 74i cm⁻¹, so in r²SCAN the crystal would distort, unless zero-point motion or heat holds it. The values are for the structure as it stands."]}, "run_times": {"this_property": ["r²SCAN DFPT Raman tensors and χ⁽²⁾ with their ground state (5 atoms, 4×4×4 k-mesh, 8×8×8 k-mesh for the field's response in a reduced basis): 3.4 min on 16 vCPUs (AMD EPYC)."]}}